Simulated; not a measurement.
{"film": "amorphous In₂O₃", "guest": "La", "method": "Plane-wave PAW DFT in our DFT code, at Γ, in fixed periodic cells with one added atom of the guest. Many starts were proposed by a learned potential, and r²SCAN found every structure here, with a cutoff of 330 eV, coarse grids and a held total spin. Energies are single points at those structures, with a free spin and the program's search for lower electronic states, in r²SCAN, r²SCAN+rVV10 and PBEsol at 570 eV, and in HSE06 and DD-PBE0 at 510 eV. (The cutoffs are smooth, and the program's warnings quote their upper ends, 10% higher.) Another method may prefer another site, spin or path than r²SCAN's. DD-PBE0 is PBE0 with 1/ε∞ of exact exchange, here 0.23. A full shell with a wide gap was tested for a magnetic state only in r²SCAN. There is no spin–orbit coupling, and no thermal or zero-point term. A cell's highest filled and lowest empty Kohn–Sham levels are given where they lie at the guest, shifted for its images, which can put them outside the gap.", "cells": "The film is modelled by 6 periodic cells, with no surface, which were chosen from 8 for a low energy and a wide gap. First the learned potential PET-MAD-S 1.6 quenched them from the melt at a median rate of about 60 K/ps, with springs to keep hot anions from pairing. r²SCAN, in an earlier build of our DFT code, then aged each by keeping whichever of over 100 local disturbances lowered it, and r²SCAN+rVV10 relaxed it to zero stress. This record uses 2 of them.", "check_against_measurements": "We found no measured energy of solution or charge level to check these against. Ten ions' bonds in silica, two silicate glasses and As₂Se₃ were a mean of 3.7% from those in X-ray absorption, and mostly too long, which missed our mark of 3%. The measured ions have compensating charges nearby, which these lack, and six are in a glass of another composition.", "known_errors": "Cells scatter by a median 0.14 eV, and in 10 trials another seed's first search moved the stablest energy by a mean of 0.15 eV (each about 6% of a typical one), and at worst by 0.65 eV. In cells four times as large, 9 energies at charge +1 moved by a mean of 0.02 eV (about 1%), 16 at +2 by 0.10 eV (2%), and 10 at higher charges by 0.25 eV (5%), and at worst by 0.53 eV. About a tenth of charged sites have a potential that is centred away from the guest, and can be further off. VASP's r²SCAN, at the same structures, differed from 21 energies of solution by a mean of 0.04 eV (1.5%). A search twice as hard found a site over 0.1 eV lower for 16 of 81 charges, and ended that much higher for 3. Real films have rarer and deeper sites, and other defects, than a few small cells do, and their density may differ.", "film_alone": {"atoms_in_a_cell": {"In": 42, "O": 63}, "density_g_per_cm3": 7.13, "r²SCAN_permittivity_at_Γ_as_a_median_of_three_cells": {"static": 15.25, "optical": 4.4}, "gap_at_Γ_eV": {"r²SCAN": 1.14, "r²SCAN+rVV10": 1.1, "PBEsol": 0.56, "HSE06": 2.1, "DD-PBE0": 2.64}}, "definitions": "An energy of solution is that of moving one atom from its own crystal (fcc La, relaxed in each semilocal method on a dense mesh), or from the vacuum, to the lowest site found in a cell. Any electrons go to or from the middle of that method's gap. A real contact sets another Fermi level, and each eV higher adds the charge × 1 eV, so a negative energy needn't mean that the metal dissolves. A charge is the whole cell's, and needn't be the guest's oxidation state. Its images are corrected by Kumagai and Oba's scheme. Charges from 0 to +3 were tried. A learned potential relaxed over 100 starts in a cell, in its voids and its bonds, and at each charge r²SCAN relaxed the lowest few and some others. In cell 1 r²SCAN also started from low sites found there for Y and In. In cell 2 r²SCAN also started from low sites found there for Y. The guest replaces no atom, so a slow reaction with the film could end lower. A charge has values only if r²SCAN leaves no loose electron, hole or spin in the film in at least half of the cells, though the film's own bonds may take up or give a pair of electrons. A level under 0 or over the gap lies in a band. Two of the film's atoms count as bonded up to 0.33 Å over their covalent radii's sum, unless both are Si, Ge, B or P and they share two or more N, O or C neighbours. A bond is listed as broken or made only if their distance also changes by over 0.5 Å, and a metal's contacts with metals, Si or Ge aren't listed.", "stablest_charge_at_mid-gap": {"r²SCAN": "+3", "r²SCAN+rVV10": "+3", "PBEsol": "+3", "HSE06": "+3", "DD-PBE0": "+3"}, "its_mean_energy_of_solution_eV": {"from_its_crystal": {"r²SCAN": -8.35, "r²SCAN+rVV10": -8.71, "PBEsol": -8.39}, "from_the_free_atom": {"r²SCAN": -12.28, "r²SCAN+rVV10": -12.92, "PBEsol": -13.13, "HSE06": -13.01, "DD-PBE0": -13.0}}, "references'_moments_μB": {"the_free_atom": {"r²SCAN": 3.0, "r²SCAN+rVV10": 3.0, "PBEsol": 1.0, "HSE06": 1.0, "DD-PBE0": 1.0}}, "methods_agree_on": {"the_sign_from_its_crystal": true, "the_sign_from_the_free_atom": true}, "by_charge": {"+3": {"mean_from_its_crystal_eV": {"r²SCAN": -8.35, "r²SCAN+rVV10": -8.71, "PBEsol": -8.39}, "mean_from_the_free_atom_eV": {"r²SCAN": -12.28, "r²SCAN+rVV10": -12.92, "PBEsol": -13.13, "HSE06": -13.01, "DD-PBE0": -13.0}, "r²SCAN_lowest_sites": {"cell 1": {"from_its_crystal_eV": -7.42, "the_same_in_VASP_6.6.1_eV": -7.43, "charge_correction_in_that_eV": 1.04, "film's_bonds_changed": {"broken": {"In–O": 16}, "made": {"In–O": 15}}, "neighbours_Å": "O 2.35, O 2.42, O 2.43, O 2.45, O 2.46, O 2.53, O 2.58", "guest's_Bader_charge_e": 2.17, "cell's_moment_μB": 0, "atoms_within_3.6_Å_of_the_guest_xyz": "O -0.57 -1.04 2.03; O -1.00 -1.63 -1.48; O 2.05 -0.14 1.30; O -1.35 1.21 -1.64; O 1.82 -0.85 -1.42; O -1.38 1.71 1.26; O 1.38 2.13 -0.48; In -0.64 3.12 -0.10; In 1.37 -1.22 2.95; In 0.83 -2.27 -2.61; In 2.77 0.98 -2.06; In -2.49 -0.28 2.58"}, "cell 2": {"from_its_crystal_eV": -9.28, "charge_correction_in_that_eV": 1.32, "film's_bonds_changed": {"broken": {"In–O": 44}, "made": {"In–O": 48}}, "neighbours_Å": "O 2.32, O 2.42, O 2.49, O 2.49, O 2.58, O 2.76, O 2.80, O 2.93", "guest's_Bader_charge_e": 2.19, "cell's_moment_μB": 0, "atoms_within_3.6_Å_of_the_guest_xyz": "O 1.53 -0.95 1.45; O 1.06 0.99 -1.95; O -2.21 1.11 -0.32; O -1.10 -1.34 -1.79; O -0.96 0.96 2.19; O -1.26 -2.06 1.35; O 1.86 -1.69 -1.21; O 2.44 1.61 0.15; In -1.28 -3.01 -0.53; In -0.26 0.05 -3.31; In 3.08 0.06 -1.47; O -0.08 3.43 -0.02; In 0.00 2.91 2.05; In 0.40 -2.35 2.65"}}}}, "charges_with_no_value": {"0": "In r²SCAN an electron lies in the film, away from the guest, in most or all of the cells.", "+1": "In r²SCAN an electron lies in the film, away from the guest, in most or all of the cells.", "+2": "In r²SCAN an electron lies in the film, away from the guest, in most or all of the cells."}, "run_times": ["relaxations with a learned potential, and not DFT, 16 runs (106 atoms): 5 to 22 s each on one shared H100.", "relaxations at each charge, in r²SCAN at the searches' cutoff, in our DFT code, 2 runs (106 atoms): 491 to 616 s each on 16 vCPUs (AMD EPYC, AMD EPYC 9755).", "relaxations at each charge, in r²SCAN at the searches' cutoff, in our DFT code, 3 runs (106 atoms): 2 to 156 s each on 4 vCPUs (AMD EPYC 9755).", "relaxations of the film with the guest taken out, in r²SCAN at the searches' cutoff, in our DFT code, 3 runs (105 atoms): 152 to 675 s each on 4 vCPUs (AMD EPYC 9755).", "single points in r²SCAN, with the search for lower states, in our DFT code, 3 runs (105 atoms): 47 to 174 s each on 8 vCPUs (AMD EPYC 9755).", "single points in r²SCAN, then r²SCAN+rVV10, then PBEsol, with the search for lower states, in our DFT code, 4 runs (105 to 106 atoms): 98 to 222 s each on 8 vCPUs (AMD EPYC, AMD EPYC 9755).", "single points in HSE06, then DD-PBE0, with the search for lower states, in our DFT code, 2 runs (105 atoms): 24 to 28 s each on one H200.", "single points in HSE06, then DD-PBE0, with the search for lower states, in our DFT code, 2 runs (106 atoms): 27 to 29 s each on one H100.", "the free atom in r²SCAN, in our DFT code (1 atoms): 119 s on 8 vCPUs (AMD EPYC).", "the free atom in r²SCAN+rVV10, in our DFT code (1 atoms): 150 s on 8 vCPUs (AMD EPYC).", "the free atom in PBEsol, in our DFT code (1 atoms): 238 s on 8 vCPUs (AMD EPYC).", "the free atom in HSE06, in our DFT code (1 atoms): 66 s on 8 vCPUs (AMD EPYC).", "the free atom in DD-PBE0, in our DFT code (1 atoms): 69 s on 8 vCPUs (AMD EPYC).", "the guest's own crystal, relaxed in r²SCAN, in our DFT code (1 atoms): 37 s on 8 vCPUs (AMD EPYC).", "the guest's own crystal, relaxed in r²SCAN+rVV10, in our DFT code (1 atoms): 22 s on 8 vCPUs (AMD EPYC).", "the guest's own crystal, relaxed in PBEsol, in our DFT code (1 atoms): 11 s on 8 vCPUs (AMD EPYC)."]}